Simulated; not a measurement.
{"property": "binding of a point defect to a dislocation", "host": "AlAs", "host_structure": "zinc-blende", "dislocation": "90° Shockley partial", "burgers_vector": "1/6⟨112⟩, 2.32 Å long", "line": "⟨110⟩", "glide_plane": "{111}", "core": "Al core", "form": "glide set, with the double-period reconstruction", "defect": "Cd in place of Al", "series": ["Substitutes for Al, and its vacancy, at the 90° Shockley partial (Al core; double period) in AlAs, by defect", "Cd in place of Al at the dislocations of AlAs, by dislocation"], "definition": "The defect's energy in the perfect crystal less that at its best place found at the core, each over the same cell without it, so that a positive value means attraction. The defect is defined by the atoms added and removed, and may take any shape. The main value has the Fermi level at the middle of each method's own gap, and on each side the charge that HSE06 makes stable there, among those found. The cores' own bands keep their filling.", "cell": "A periodic cell of 576 atoms, 16.1 Å long along the line, has two straight dislocations of opposite sign, joined by a ribbon of intrinsic stacking fault. Each lies 20 Å from the nearest other, and the cell was strained to cancel its mean stress, except along the line. The two cores are chemically unlike, and can carry opposite charges, which shifts each one's electrostatic potential. One dislocation takes the defect.", "method": "Plane-wave PAW DFT in our DFT code, at 0 K, with no vibrations or spin–orbit coupling. Every run has a cutoff of 330 eV (the middle of its fade, and below the program's default for many elements), with our DFT code's larger frozen core for As, and Gaussian smearing of 0.01 eV. r²SCAN relaxed the structures, at its own lattice. The values in HSE06 and a dielectric-dependent r²SCAN hybrid (12.1% exact exchange, which is 1/ε∞ in r²SCAN) are single points on those. Each supercell's energy follows our DFT code's search for lower electronic states, magnetic ones included. The reference is a perfect supercell of 576 atoms with the same length along the line. Forces are under 0.02 eV/Å, at the k-point (¼, ¼, ¼). Charged cells have Kumagai and Oba's correction, with r²SCAN's static permittivity (a mean of 10.3), and the two cells are aligned by the potential at the atoms farthest from the cores. A charge counts only where our own test finds its carriers bound to the defect, and not spread through the cell or along a core. A carrier that only a hybrid's own relaxation would trap is missed.", "search": "At the core the learned potential PET-MAD made 64 relaxations, from unlike sites and from random leaps. At each charge of the main search another learned potential relaxed 44 starts. DFT relaxed 30 structures: the lowest of those and some sites picked for their strain or bonding, and at other charges its own lowest and some with a bond opened. The perfect crystal was searched likewise, with 5 in DFT.", "known_errors": "This kind of calculation missed its small check against measurements. In Si, r²SCAN binds neutral O 44% and neutral B 90% more strongly than measured, and neutral Au 53% more weakly, though measurements average over sites. A weaker check of sites, mostly against images of nitride alloys, passed with 9 of 10: in eight cases in GaN, AlN and diamond (four from one experiment) r²SCAN puts the solute on the observed side of the core, as its size alone would, and in GaN it picks the dislocation that gathers more Al, but not the one that gathers more Mg. Binding energies in other hosts, and the charge levels, are unchecked. In 15 repeats, a cell with 1.8 times the atoms changed r²SCAN's binding by 0.025 eV (3%) on average, and by up to 0.08 eV (20%) for a charged dopant in GaAs. In 5, a longer line changed it by 0.016 eV (1%) on average. In 29 random cases, two searches from different seeds, one twice as wide and neither with exchanges of atoms, gave main values within 0.05 eV in 25. For a vacancy and an interstitial in SiC they differed by 0.6 and 0.7 eV (19 and 66%). In 6 cases the energy at some charge differed by over 0.1 eV, so the other charges and the levels are less sure. On 67 bindings in 14 semiconductors, r²SCAN in VASP differed by 0.024 eV (2%) on average, and at most by 0.18 eV (43%), for Cu in InP. That leaves out five in which VASP ended in another spin state, and those in which it gave no value. In 58 tests of r²SCAN, PBEsol and RPBE on small cells, these settings gave forces within 0.5% of those at 600 eV with the default cores.", "doubts": ["A charged defect's binding here includes the electrostatic potential of a charged line, which depends on the distance to the other core, and in a real crystal on its screening."], "charge": {"at_the_core": 1, "in_the_perfect_crystal": -1}, "binding_energy_eV": {"r²SCAN": 0.76, "HSE06": 0.92, "dielectric-dependent r²SCAN hybrid": 0.86}, "agreement": "All find attraction. They span 0.16 eV, or 19% of their mean size.", "by_charge": {"+3": {"r²SCAN at the core": "3 As at 2.54–2.60 Å, 0.0 μB, but not stable while the clean core is neutral, so the core itself may hold these carriers", "r²SCAN in the perfect crystal": "not calculated"}, "+2": {"r²SCAN at the core": "3 As at 2.54–2.56 Å, 1.0 μB, but not stable while the clean core is neutral, so the core itself may hold these carriers", "r²SCAN in the perfect crystal": "not calculated"}, "+1": {"r²SCAN at the core": "3 As at 2.55–2.58 Å, 0.0 μB", "r²SCAN in the perfect crystal": "leaves holes in a band"}, "0": {"r²SCAN at the core": "4 As at 2.63–2.65 Å, 1.0 μB", "r²SCAN in the perfect crystal": "4 As at 2.59–2.64 Å, 1.0 μB", "binding_eV": {"r²SCAN": 1.05}}, "−1": {"r²SCAN at the core": "4 As at 2.63–2.66 Å, 0.0 μB", "r²SCAN in the perfect crystal": "4 As at 2.60 Å, 0.0 μB", "binding_eV": {"r²SCAN": 0.13, "HSE06": 0.14}}}, "charge_levels": {"about": "Transitions between the charges that count, in eV above the perfect crystal's valence edge, so with no shallow, hydrogen-like ones. HSE06 has only the charges that r²SCAN makes stable, or nearly so, in or near its gap, at the core or in the crystal. The core's are given only within the window in which the clean core stays neutral, as judged by the clean array's bands and by opening a bond to trap two carriers. Here it's narrowed by a deeper trap, which separate runs found by relaxing a guest's charged form without the guest.", "r²SCAN": {"crystal's_gap": 1.81, "in_the_perfect_crystal": {"0/−1": 0.15}, "window": [0.81, 1.29], "at_the_core": {"+1/−1": 1.22}, "binding_eV_with_the_Fermi_level_at_the_window's_ends": [0.95, 0.13]}, "HSE06": {"crystal's_gap": 2.09, "in_the_perfect_crystal": {"0/−1": 0.19}, "window": [0.97, 1.68], "at_the_core": {"+1/−1": 1.44}, "binding_eV_with_the_Fermi_level_at_the_window's_ends": [1.07, 0.14]}}, "by_place": {"about": "r²SCAN's binding at each unlike place that it relaxed, with the charge −1 there and in the perfect crystal. It leaves out 5 where the defect didn't hold that charge or the other dislocation changed, which may be lower.", "columns": ["x from the core's middle (Å)", "y", "the clean site's volume (% over the crystal's)", "nearest atoms", "binding (eV)"], "rows": [[-0.2, -2.8, 6.4, "4 As at 2.63–2.66 Å", 0.13], [-3.7, -2.8, 3.2, "4 As at 2.63–2.64 Å", 0.08], [9.2, -9.4, 0.0, "4 As at 2.59–2.60 Å", -0.01, "between the dislocations"], [-1.3, 3.8, -5.0, "4 As at 2.58–2.60 Å", -0.53]]}, "structures_in_r²SCAN": {"about": "Of the main states. Atoms are given in Å from the guest, with z along the line, and at the core y normal to {111}. The crystal's nearest neighbours are 2.46 Å apart. A Löwdin charge depends on its basis, and suits only a comparison of the two places.", "clean_core": {"period_ang": 8.03, "in_8.03_ang_of_line": {"rings_of_3_4_5_or_7_atoms": {"5": 4, "7": 8}, "atoms_without_their_four_usual_neighbours": {"Al bonded to 1 Al and 3 As": 4}}, "shortest_and_longest_bonds_ang": {"Al–As": [2.4, 2.6], "Al–Al": [2.57, 2.58]}, "least_and_greatest_bond_angle_deg": [92, 136]}, "at_the_core": {"ang_from_the_core's_middle": 3.0, "side": "the extra half-plane's (compressed)", "clean_site's_Voronoi_volume_percent_over_the_crystal's": 6.2, "clean_site's_neighbours": {"Al": 1, "As": 3}, "electron's_potential_energy_at_the_clean_site_over_the_far_atoms'_eV": 1.02, "nearest_atoms": "3 As at 2.55–2.58 Å", "ang_off_its_site": 0.3, "host_atoms_that_moved_over_0.3_bonds": 0, "Lowdin_charge_e": 1.23, "moment_added_to_the_cell_muB": 0.0, "charge_correction_eV": 0.07, "atoms": ["Cd 0.00 0.00 0.00", "As 1.06 -1.05 -2.07", "As 0.21 2.55 -0.01", "As 1.04 -1.04 2.12", "Al -2.96 0.10 1.88", "As -3.54 -0.91 -0.24", "Al 3.36 -0.17 2.02", "Al -0.82 3.23 -2.07", "Al 3.37 -0.18 -2.00", "Al -0.83 3.26 2.04", "Al 0.64 -3.44 -2.00", "Al 0.62 -3.44 2.03", "Al 2.55 3.17 0.01", "Al 0.06 -0.19 -4.07", "Al 0.03 -0.15 4.11"]}, "in_the_perfect_crystal": {"nearest_atoms": "4 As at 2.60 Å", "ang_off_its_site": 0.0, "host_atoms_that_moved_over_0.3_bonds": 0, "Lowdin_charge_e": 1.29, "moment_added_to_the_cell_muB": 0.0, "charge_correction_eV": 0.08, "atoms": ["Cd 0.00 0.00 0.00", "As 1.23 -0.87 2.12", "As 1.23 -0.87 -2.12", "As -2.45 -0.87 0.00", "As 0.00 2.60 0.00", "Al 0.02 -0.02 4.02", "Al 0.02 -0.02 -4.03", "Al -3.50 -0.02 2.00", "Al -1.15 3.31 2.00", "Al 2.31 3.31 0.00", "Al -2.35 -3.28 0.00", "Al -3.50 -0.02 -2.00", "Al -1.15 3.31 -2.00", "Al 3.49 -0.02 2.03", "Al 3.49 -0.02 -2.03", "Al 1.18 -3.28 2.03", "Al 1.18 -3.28 -2.03"]}}, "run_times": ["r²SCAN relaxation of the host alone in the dipole's cell, with a search for lower electronic states, in our DFT code (576 atoms): 30 s on one H100.", "a search of a defect's sites and shapes, with the learned potential PET-MAD, 2 runs (576 atoms): 244 to 287 s each on 16 vCPUs (AMD EPYC 9755).", "r²SCAN relaxation of the defect in the dipole's cell, with a search for lower electronic states, in our DFT code, 30 runs (576 atoms): 30 to 96 s each on one H100.", "relaxations with a learned potential, and not DFT, 8 runs (576 atoms): 3 to 8 s each on one shared H100.", "r²SCAN relaxation of the host after the guest has left, in the dipole's cell, with a search for lower electronic states, in our DFT code, 2 runs (576 atoms): 46 to 47 s each on one H100.", "HSE06 single point of the defect in the dipole's cell, with a search for lower electronic states, in our DFT code, 4 runs (576 atoms): 50 to 60 s each on one H100.", "HSE06 single point of the host alone in the dipole's cell, with a search for lower electronic states, in our DFT code (576 atoms): 49 s on one H100.", "r²SCAN relaxation of carriers that the clean core traps, in the dipole's cell, with a search for lower electronic states, in our DFT code, 2 runs (576 atoms): 29 to 52 s each on one H100.", "HSE06 single point of carriers that the clean core traps, in the dipole's cell, with a search for lower electronic states, in our DFT code (576 atoms): 49 s on one H100.", "dielectric-dependent r²SCAN hybrid single point of the defect in the dipole's cell, with a search for lower electronic states, in our DFT code (576 atoms): 71 s on one H100.", "dielectric-dependent r²SCAN hybrid single point of the host alone in the dipole's cell, with a search for lower electronic states, in our DFT code (576 atoms): 77 s on one H100.", "r²SCAN relaxation of the host alone in the perfect supercell, with a search for lower electronic states, in our DFT code (576 atoms): 24 s on one H100.", "r²SCAN relaxation of the defect in the perfect supercell, with a search for lower electronic states, in our DFT code, 5 runs (576 atoms): 27 to 72 s each on one H100.", "HSE06 single point of the defect in the perfect supercell, with a search for lower electronic states, in our DFT code, 2 runs (576 atoms): 50 to 62 s each on one H100.", "HSE06 single point of the host alone in the perfect supercell, with a search for lower electronic states, in our DFT code (576 atoms): 50 s on one H100.", "dielectric-dependent r²SCAN hybrid single point of the defect in the perfect supercell, with a search for lower electronic states, in our DFT code (576 atoms): 69 s on one H100.", "dielectric-dependent r²SCAN hybrid single point of the host alone in the perfect supercell, with a search for lower electronic states, in our DFT code (576 atoms): 72 s on one H100."]}